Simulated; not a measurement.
{"material": "amorphous Hf₂Y₂O₇ on 4H-SiC", "family": "amorphous insulators on GaN and silicon carbide", "design": {"channel": "4H-SiC", "host": "Y", "guest": "Hf", "share": 0.5, "nitrogen": 0}, "what": "one cell of amorphous Hf₂Y₂O₇", "formula": "Hf18Y18O63", "method": "Quenched from the melt with the learned potential PET-MAD, which also gave the vibrations, and relaxed with its cell in r²SCAN (our DFT code). The gap with vibrations is from one snapshot, so its difference from the gap at rest is noisy. A gap is at Γ. It passes over one filled level for every 20 anions, and up to as many empty ones that are spread over fewer than ten atoms. The optical permittivity is from r²SCAN in VASP.", "check_against_measurements": {"summary": "Barriers for holes were compared with 18 photoemission values from three groups, mostly of simple oxides on GaN. A change of insulator within one group's values was 0.63 eV off, against 1.03 eV for predicting no change, but among the metal oxides alone it was hardly better than predicting no change. Barriers for electrons failed the same check (1.6 eV off, no better than no change), and oxynitrides, the interface's own dipole and the other properties are unchecked.", "properties": {"barrier for holes": {"bar": "missed, with an error in a change of 0.63 eV, where 0.5 was allowed and predicting no change gives 1.03", "least_change_taken_as_resolved": "0.65 eV"}}, "failed": {"barrier for electrons": "an error in a change of 1.63 eV, against a bar of 0.50 and 1.60 for predicting no change"}}, "known_limit": "Against 12 measured cases on GaN and SiC, ten of this method's conduction edges were within about 0.8 eV, as often high as low. MgO's was about 3 eV too low, and that of an oxide of Al and Ti 1.5 eV too high. So a change in the barrier for electrons between insulators was no better than predicting none.", "caveats": ["By our own rule, a cell is partly crystallised if its cations' strongest Bragg peak is over half a perfect crystal's. Glassy ones have 0.15 to 0.4 of it, and some lie between.", "The hybrid's gaps of these glasses can miss those of real films by about 2 eV either way. Silica's is 9.9 eV against a measured 8.9 (Afanas'ev and Stesmans, 2000), and MgO's barriers on GaN are 2.3 eV for holes and 0.1 for electrons, against a measured 1.2 and 2.8 (Supardan and colleagues, 2019)."], "quench_ps": 14.1, "partly_crystallised": false, "density_g_cm3": 7.103, "optical_permittivity_zz": 3.992, "gap_ev": {"r2scan": 4.504, "hse06": 5.541, "dielectric_dependent_pbe0": 6.298, "dielectric_dependent_pbe0_with_vibrations": 6.254}, "cations": {"Hf": {"anions_around": 6.222, "median_bond_angstrom": 2.11}, "Y": {"anions_around": 6.833, "median_bond_angstrom": 2.317}}, "largest_force_left_ev_angstrom": 0.023, "structure_from_learned_potential": {"lattice_angstrom": [[11.108, 0.0, 0.0], [0.0, 11.108, 0.0], [0.0, 0.0, 11.108]], "sites_fractional": [["Hf", 0.2697, 0.5017, 0.2745], ["O", 0.8434, 0.54, 0.6213], ["O", 0.0125, 0.2133, 0.7897], ["Y", 0.2307, 0.2524, 0.0999], ["Hf", 0.2776, 0.8282, 0.6814], ["Y", 0.8211, 0.1332, 0.7037], ["Y", 0.51, 0.4766, 0.4829], ["Hf", 0.2199, 0.5584, 0.6061], ["O", 0.8228, 0.313, 0.5704], ["O", 0.1726, 0.0825, 0.0132], ["O", 0.5979, 0.8085, 0.6012], ["Y", 0.1113, 0.0761, 0.6718], ["O", 0.655, 0.5163, 0.8493], ["O", 0.246, 0.3364, 0.9084], ["O", 0.9709, 0.9514, 0.0647], ["Y", 0.8147, 0.0022, 0.1846], ["Y", 0.827, 0.8677, 0.8782], ["O", 0.375, 0.6507, 0.3297], ["Hf", 0.026, 0.6347, 0.074], ["Y", 0.6378, 0.1574, 0.9558], ["O", 0.6675, 0.0974, 0.5722], ["O", 0.0558, 0.153, 0.217], ["O", 0.4544, 0.8938, 0.0915], ["O", 0.399, 0.5175, 0.8095], ["Y", 0.239, 0.2934, 0.4792], ["Hf", 0.4807, 0.7656, 0.4573], ["O", 0.698, 0.0144, 0.8147], ["O", 0.6145, 0.6579, 0.4094], ["Y", 0.3355, 0.9799, 0.935], ["Hf", 0.7443, 0.6986, 0.5735], ["Hf", 0.3296, 0.7724, 0.1782], ["O", 0.1091, 0.5414, 0.9326], ["O", 0.2079, 0.6276, 0.1452], ["O", 0.2183, 0.8585, 0.0651], ["Hf", 0.9924, 0.1096, 0.9564], ["Hf", 0.6825, 0.2329, 0.453], ["O", 0.6359, 0.3878, 0.3603], ["Hf", 0.4799, 0.0444, 0.2114], ["O", 0.5829, 0.3324, 0.5979], ["O", 0.893, 0.4819, 0.3542], ["Hf", 0.9671, 0.4527, 0.5089], ["O", 0.1932, 0.8438, 0.3011], ["O", 0.6345, 0.0442, 0.1234], ["O", 0.6468, 0.7736, 0.9069], ["O", 0.3929, 0.9262, 0.5517], ["Y", 0.5475, 0.9915, 0.6904], ["Y", 0.3044, 0.5326, 0.9741], ["O", 0.0466, 0.6286, 0.5477], ["O", 0.7267, 0.8186, 0.1777], ["O", 0.3794, 0.374, 0.3545], ["O", 0.9823, 0.9571, 0.3152], ["O", 0.9019, 0.5042, 0.1044], ["Y", 0.525, 0.3326, 0.2056], ["O", 0.1826, 0.6865, 0.7359], ["O", 0.7191, 0.2745, 0.811], ["Y", 0.5272, 0.6594, 0.7797], ["Hf", 0.9873, 0.1205, 0.4023], ["O", 0.1764, 0.489, 0.437], ["O", 0.2122, 0.9564, 0.7844], ["O", 0.3428, 0.4239, 0.594], ["O", 0.1396, 0.3925, 0.2134], ["O", 0.4608, 0.1198, 0.8328], ["O", 0.3617, 0.4221, 0.1277], ["O", 0.9748, 0.7059, 0.2303], ["O", 0.4357, 0.8853, 0.3245], ["O", 0.3698, 0.6794, 0.5776], ["Y", 0.0268, 0.7778, 0.4105], ["O", 0.0362, 0.2959, 0.437], ["Hf", 0.0618, 0.3733, 0.8611], ["Hf", 0.2732, 0.9626, 0.4157], ["O", 0.0256, 0.288, 0.0183], ["Hf", 0.7538, 0.4693, 0.9884], ["O", 0.258, 0.2075, 0.6561], ["Hf", 0.1179, 0.9757, 0.1711], ["O", 0.6166, 0.5674, 0.6287], ["O", 0.8361, 0.7474, 0.4327], ["O", 0.4214, 0.8425, 0.7955], ["Y", 0.7881, 0.6371, 0.269], ["O", 0.4323, 0.1776, 0.0964], ["O", 0.8917, 0.4567, 0.8504], ["Y", 0.3833, 0.3085, 0.7589], ["O", 0.1716, 0.103, 0.4592], ["O", 0.4317, 0.6701, 0.0595], ["O", 0.9411, 0.7167, 0.942], ["O", 0.2868, 0.0553, 0.2481], ["O", 0.5486, 0.1603, 0.3343], ["O", 0.8405, 0.7662, 0.7102], ["O", 0.0932, 0.4456, 0.6842], ["Hf", 0.5959, 0.757, 0.0695], ["O", 0.9515, 0.0036, 0.8128], ["O", 0.6688, 0.3332, 0.064], ["Hf", 0.7183, 0.417, 0.6985], ["O", 0.9456, 0.0648, 0.5634], ["O", 0.6726, 0.5911, 0.1026], ["Y", 0.9566, 0.3377, 0.2157], ["O", 0.1612, 0.8792, 0.5415], ["O", 0.8286, 0.1267, 0.0215], ["Y", 0.9813, 0.6293, 0.7606], ["O", 0.8226, 0.1736, 0.3332]]}, "structure_after_r2scan": {"lattice_angstrom": [[10.986, -0.154, -0.044], [-0.154, 11.286, -0.094], [-0.044, -0.094, 10.979]], "sites_fractional": [["Hf", 0.2695, 0.5015, 0.276], ["O", 0.8473, 0.5409, 0.6174], ["O", 0.0105, 0.2136, 0.7887], ["Y", 0.2275, 0.2558, 0.0975], ["Hf", 0.2767, 0.8302, 0.6827], ["Y", 0.8217, 0.1353, 0.7045], ["Y", 0.5154, 0.4741, 0.4818], ["Hf", 0.2352, 0.5542, 0.6243], ["O", 0.8249, 0.3132, 0.5728], ["O", 0.172, 0.082, 0.0124], ["O", 0.601, 0.804, 0.6051], ["Y", 0.1109, 0.0729, 0.6728], ["O", 0.6328, 0.5046, 0.8508], ["O", 0.2463, 0.3404, 0.9039], ["O", 0.9631, 0.9532, 0.0591], ["Y", 0.8134, 0.0049, 0.1868], ["Y", 0.8342, 0.8666, 0.8802], ["O", 0.3749, 0.6551, 0.327], ["Hf", 0.0232, 0.6311, 0.0748], ["Y", 0.6399, 0.1571, 0.9569], ["O", 0.6657, 0.0976, 0.5724], ["O", 0.0536, 0.1512, 0.2125], ["O", 0.4547, 0.8916, 0.0898], ["O", 0.3671, 0.5394, 0.7889], ["Y", 0.2403, 0.2942, 0.4784], ["Hf", 0.4816, 0.7645, 0.4544], ["O", 0.7024, 0.014, 0.8202], ["O", 0.6142, 0.654, 0.4104], ["Y", 0.3377, 0.9836, 0.9376], ["Hf", 0.7469, 0.6961, 0.5747], ["Hf", 0.3274, 0.7735, 0.1761], ["O", 0.105, 0.5405, 0.9305], ["O", 0.2061, 0.6246, 0.1453], ["O", 0.2135, 0.8568, 0.0643], ["Hf", 0.992, 0.1134, 0.9591], ["Hf", 0.6829, 0.2332, 0.4559], ["O", 0.6404, 0.3849, 0.3591], ["Hf", 0.4783, 0.0437, 0.2121], ["O", 0.5849, 0.3312, 0.5966], ["O", 0.8975, 0.4823, 0.3513], ["Hf", 0.9759, 0.4564, 0.5065], ["O", 0.1931, 0.8436, 0.302], ["O", 0.6341, 0.0461, 0.1248], ["O", 0.6505, 0.7696, 0.9037], ["O", 0.3961, 0.9229, 0.5524], ["Y", 0.55, 0.9874, 0.6937], ["Y", 0.3013, 0.5332, 0.9727], ["O", 0.0561, 0.6293, 0.548], ["O", 0.7247, 0.8201, 0.18], ["O", 0.38, 0.3751, 0.3519], ["O", 0.9839, 0.9574, 0.3144], ["O", 0.897, 0.5011, 0.1032], ["Y", 0.5216, 0.328, 0.2063], ["O", 0.1823, 0.6916, 0.7413], ["O", 0.7179, 0.2741, 0.8117], ["Y", 0.5228, 0.6631, 0.774], ["Hf", 0.9896, 0.1219, 0.4006], ["O", 0.1857, 0.4877, 0.445], ["O", 0.2149, 0.9583, 0.7847], ["O", 0.3522, 0.4174, 0.5952], ["O", 0.1372, 0.3914, 0.2161], ["O", 0.4634, 0.1187, 0.8313], ["O", 0.3628, 0.4235, 0.1263], ["O", 0.9744, 0.7065, 0.2299], ["O", 0.4374, 0.8864, 0.3241], ["O", 0.3723, 0.6817, 0.5782], ["Y", 0.029, 0.7771, 0.4151], ["O", 0.0375, 0.2968, 0.4354], ["Hf", 0.0578, 0.374, 0.8581], ["Hf", 0.2746, 0.9638, 0.4173], ["O", 0.031, 0.2905, 0.0179], ["Hf", 0.7441, 0.4691, 0.987], ["O", 0.2601, 0.206, 0.6572], ["Hf", 0.1151, 0.9735, 0.1696], ["O", 0.6209, 0.5652, 0.6318], ["O", 0.8373, 0.7471, 0.433], ["O", 0.4231, 0.8458, 0.7975], ["Y", 0.7876, 0.6348, 0.269], ["O", 0.4294, 0.1724, 0.0947], ["O", 0.8822, 0.4559, 0.8448], ["Y", 0.389, 0.3032, 0.7579], ["O", 0.1736, 0.1035, 0.4575], ["O", 0.4283, 0.671, 0.0545], ["O", 0.9402, 0.7139, 0.9442], ["O", 0.2853, 0.0507, 0.2475], ["O", 0.5432, 0.1606, 0.3382], ["O", 0.8488, 0.7657, 0.7101], ["O", 0.093, 0.4453, 0.685], ["Hf", 0.5959, 0.7561, 0.0674], ["O", 0.9533, 0.0068, 0.8119], ["O", 0.6657, 0.3337, 0.066], ["Hf", 0.7231, 0.4171, 0.7007], ["O", 0.9439, 0.0676, 0.5616], ["O", 0.6693, 0.5931, 0.1001], ["Y", 0.9491, 0.3331, 0.2129], ["O", 0.1595, 0.8859, 0.5443], ["O", 0.8322, 0.1389, 0.0322], ["Y", 0.9848, 0.6295, 0.7602], ["O", 0.8221, 0.1727, 0.3333]]}, "run_times": ["r²SCAN and HSE06 on the channel's crystal in our DFT code (8 atoms): 8 s on 16 vCPUs (Intel Xeon).", "melt, quench and vibrations of the glass with PET-MAD, 6 runs (99 atoms): 831 to 927 s each on 4 vCPUs (Intel Xeon).", "r²SCAN relaxation of the glass in our DFT code, 6 runs (99 atoms): 112 to 301 s each on 16 vCPUs (AMD EPYC, Intel Xeon).", "levels of the glass in our DFT code, once with HSE06 and twice with dielectric-dependent PBE0, 6 runs (99 atoms): 342 to 863 s each on 16 vCPUs (AMD EPYC, Intel Xeon).", "melt and quench of the insulator on the channel with PET-MAD, 10 runs (268 atoms): 1,264 to 1,493 s each on 16 vCPUs (AMD EPYC).", "r²SCAN relaxation of the stack in our DFT code, 10 runs (364 atoms): 239 to 1,013 s each on 16 vCPUs (AMD EPYC, Intel Xeon)."]}